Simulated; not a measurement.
{"formula": "C10H8ClN3O2", "space_group": "P-1", "property": "Bader charges", "method": {"name": "r²SCAN+rVV10, with Bader's analysis of the density", "program": "our DFT code", "known_error": "In our tests on over 100 crystals, our DFT code's and VASP's mean charges of an element differed by 0.01 e in the median, and by about 0.3 e at most, in perchlorates, where our DFT code's match a calculation with all the electrons."}, "notes": ["Sites are numbered by element in the order of the structure's list, and are given only where an element's atoms differ by 0.05 e or more.", "A Bader charge is not an oxidation state: in a salt it's usually smaller, and in an alloy it also counts how the atoms share the space.", "Our own script averages the atoms' charges, and gives any maximum of the density on a bond between two like atoms of a non-metal or metalloid to those atoms."], "caution": "The crystal's structure or ground state is in some doubt; see the notes after the results.", "structure": {"cell": {"a": 7.378, "b": 7.845, "c": 9.273, "alpha": 99.39, "beta": 102.54, "gamma": 96.93}, "sites": [["C", "2i", 0.0105, 0.1616, 0.2533], ["C", "2i", 0.0473, 0.7111, 0.8262], ["C", "2i", 0.0698, 0.0136, 0.8012], ["C", "2i", 0.1832, 0.7609, 0.9611], ["C", "2i", 0.2041, 0.0631, 0.9362], ["C", "2i", 0.2606, 0.9371, 0.0189], ["C", "2i", 0.3103, 0.6438, 0.5874], ["C", "2i", 0.3337, 0.4778, 0.6398], ["C", "2i", 0.333, 0.9323, 0.5668], ["C", "2i", 0.4078, 0.8149, 0.6614], ["H", "2i", 0.0108, 0.4258, 0.2175], ["H", "2i", 0.0261, 0.1119, 0.7378], ["H", "2i", 0.1172, 0.1988, 0.3585], ["H", "2i", 0.2172, 0.3746, 0.5797], ["H", "2i", 0.266, 0.1989, 0.9806], ["H", "2i", 0.3414, 0.4961, 0.7604], ["H", "2i", 0.4327, 0.8902, 0.216], ["H", "2i", 0.465, 0.4361, 0.623], ["O", "2i", 0.2044, 0.8304, 0.447], ["O", "2i", 0.3694, 0.0909, 0.5822], ["N", "2i", 0.1917, 0.6485, 0.4628], ["N", "2i", 0.3922, 0.9843, 0.1568], ["N", "2i", 0.466, 0.1478, 0.2101], ["Cl", "2i", 0.2604, 0.6031, 0.0608]], "relaxed_in": "r²SCAN+rVV10", "starting_structure": "a measured one from the Crystallography Open Database"}, "values": {"mean_charges_e": {"C": 0.33, "H": 0.13, "O": -1.02, "N": -0.69, "Cl": -0.25}, "charges_of_unlike_sites_e": {"C1": -0.02, "C2": 0.01, "C3": -0.02, "C4": 0.05, "C5": 0.0, "C6": 0.42, "C7": 0.63, "C8": 0.0, "C9": 1.57, "C10": 0.62, "H1": 0.11, "H2": 0.1, "H3": 0.08, "H4": 0.07, "H5": 0.09, "H6": 0.05, "H7": 0.49, "H8": 0.06, "O1": -0.81, "O2": -1.22, "N1": -0.64, "N2": -0.77, "N3": -0.65}, "mean_basin_volumes_Å3": {"C": 9.1, "H": 6.2, "O": 16.2, "N": 14.2, "Cl": 32.1}}, "ground_state": {"method": "r²SCAN+rVV10", "program": "our DFT code", "energy_above_hull_meV_per_atom": 376, "magnetic_order": "none"}, "notes_on_the_results": {"notes": ["The basins leave out 3% of the cell, where the density is under 0.001 electrons per bohr³.", "The remaining notes are on the crystal's structure and ground state.", "Its volume ends 6% smaller than in the measured structure from which it began. The calculation leaves out thermal and zero-point expansion.", "In our tests on crystals of molecules, so narrow a gap in r²SCAN+rVV10 was typically 25 to 40% narrower than HSE06's, which may itself be too narrow."]}, "run_times": {"this_property": ["Our DFT code, r²SCAN+rVV10 single point with Bader charges (48 atoms, 80 k-points): 23 s on 16 vCPUs (AMD EPYC)."]}}